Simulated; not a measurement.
{"property": "formation energy and charge levels of a defect in a 2D semiconductor or insulator", "host": "monolayer HfSe₂ (1T)", "formula": "HfSe2", "defect": "an adatom of Si", "symbol": "Si_ad", "series": ["Adatoms on monolayer HfSe₂, with what is put in changing", "Monolayers with Si as an adatom, with the host changing"], "method": "Plane-wave PAW DFT in our DFT code, on a free-standing monolayer that repeats only in its plane, with no symmetry and no vibrations. r²SCAN+rVV10 made 91 rough relaxations in a cell of 36 sites at one k-point, from different sites, remade bonds, random moves and net spins, and from the lowest neutral shapes among 120 relaxations in a learned potential. The search had no starts from the learned potential PET-MAD. In 3,051 other cases its starts gave a neutral form over 0.1 eV (4% of a typical gap) below the other first starts' in 1.0%, and such a form of another defect in 2.4%. That test covered only neutral states. r²SCAN+rVV10 relaxed the lowest few at each charge in the main cell of 108 sites at Γ, and HSE06, which has no dispersion here, relaxed the lowest few of those, and each charge's shape at the next. r²SCAN+rVV10 also tried HSE06's lowest. rev-vdW-DF2 relaxed only r²SCAN+rVV10's lowest, or failing that HSE06's. Each of these three functionals has its own lattice, which is held. Forces were brought under 0.025 eV/Å. The charges from −2 to +2 were tried. The screened hybrid is a single point on HSE06's structure. It is r²SCAN with a share of exact exchange that follows the sheet's calculated screening, from 8% at short range to 100% at long range. Spin–orbit coupling is only in the values that name it, which are single points with any moment along the normal. Each listed charge's lowest state in the main cell was tested by our DFT code's search for lower electronic states. A charged cell is corrected to a lone defect by our own form of the dielectric-slab correction (after Komsa and others, Phys. Rev. X 4, 031044), with r²SCAN+rVV10's static polarisabilities and the far atoms' potentials.", "lab_check_and_known_error": "This kind missed its lab check for levels, sites and ionisation energies, and passed it for the type of doping. The levels were measured by tunnelling in Mo and W dichalcogenides on substrates, while these sheets are free, and are themselves uncertain by 0.1 to 0.35 eV. With spin–orbit shifts added, HSE06's one-electron levels missed 21 measured depths by 0.30 eV on average (14% of the gap, against a mark of 10%), mostly by being shallower, and ordered 87% of clearly different pairs rightly. Its charge transition levels missed 12 by 0.29 eV (15%), the screened hybrid's by 0.27 (14%), and both ordered only 55% rightly. HSE06 had the measured type of doping in 24 of 26 cases, and the site, shape or spin in 10 of 14, some of them measured on thicker crystals, and two hosts' ionisation energies missed by 3% on average. Before doubtful measurements were set aside those were 25 of 29, 10 of 15 and, for three hosts, 6%. No formation energy was checked against a measurement. In r²SCAN+rVV10, and mostly in Mo and W dichalcogenides, a cell about twice as large moved formation energies and levels by 0.02 eV on average (under 1% of the mean energy or gap), though a shallow carrier's can move by 0.2. In that functional VASP repeated 49 formation energies to 0.02 eV on average (0.7% of their mean size), and 99 levels to under 0.01 eV (0.3% of the gap). In 59 cases from across this kind, a search with three times the starts found an HSE06 state that was over 0.1 eV lower (4% of a typical gap) at 10 of 195 charges, by up to 0.85 eV, though at none in a Mo or W dichalcogenide.", "definitions": "A defect counts as named while its guests stay near their sites and no other atom leaves its own by most of a bond. Other defects of the same atoms, such as swaps, weren't searched in full. Charge transition levels are thermodynamic, between the lowest shapes and spins found at each charge, and include the weakly screened energy of charging a sheet in vacuum. Of the band gaps, only the screened hybrid's and G₀W₀'s have that energy too, so a level just beyond another method's edge (a negative depth) can be inside a free sheet's gap. The screened hybrid's depths can be a few tenths of an eV too large, as its gap is mostly wider than G₀W₀'s and lacks spin–orbit coupling. A substrate or a dielectric would narrow the gap, and make donors and acceptors shallower. A carrier spreads over the cell if its mean weight on the outer half of the atoms is over 60% of that on all. A charge that is only such a carrier isn't counted, and a method that doesn't hold a charge has no value for its levels. A defect that is positive at mid-gap acts as a donor, and one that is negative as an acceptor, while a neutral one may still be a deep trap. There two charges are given where a level lies within 0.1 eV, and a neutral defect's spread carrier counts as given up. The screening length is 2π times the in-plane polarisability. One-electron levels are Kohn–Sham eigenvalues above that method's valence band, aligned by the far atoms with no charge correction. They're among the ten bands on either side of the last filled one, less those that spread over the cell. Without spin or spin–orbit coupling each holds two electrons. HSE06's solid reservoirs have r²SCAN+rVV10's cells, which are scaled to its own minimum unless they hold layers, chains or molecules. In a limit that is rich in one of the host's elements, the monolayer sets the other's, and no further compound is considered. A method in which the monolayer is unstable against its elements has no such limits. Heights count from the bent sheet, and nearest atoms are in Å from the defect's middle, with z along the normal. Moments are Hirshfeld's. A small v is a vacancy.", "notes": ["Si_ad(-2) is counted, in r²SCAN+rVV10 and the runs that start from it, with a net spin of 2 μB and another shape. There: One Si lies 0.85 Å beyond the sheet's outer plane of atoms, in line with a site of Se on the sheet's far side along the normal, with 3 Se at 2.52 Å and 3 Hf at 3.10 (×2) and 3.13 Å. The sheet bends by 0.2 Å across the cell."], "host_values": {"lattice_constants_Å": {"HSE06": [3.771], "r²SCAN+rVV10": [3.755], "rev-vdW-DF2": [3.75]}, "bonds_in_HSE06_Å": {"Hf–Se": [2.68]}, "band_gap_eV": {"HSE06": 1.36, "screened hybrid": 2.06, "r²SCAN+rVV10": 0.95, "rev-vdW-DF2": 0.57, "r²SCAN+rVV10 with spin–orbit coupling": 0.78, "G₀W₀ from r²SCAN, on HSE06's structure": 2.03}, "valence_band_from_the_vacuum_eV": {"HSE06": -6.14, "screened hybrid": -6.49, "r²SCAN+rVV10": -5.9, "rev-vdW-DF2": -5.69, "r²SCAN+rVV10 with spin–orbit coupling": -5.71}, "static_screening_length_in_r²SCAN+rVV10_Å": 133.8, "formation_energy_eV_per_formula_unit": {"HSE06": -4.65, "r²SCAN+rVV10": -4.4, "rev-vdW-DF2": -3.82}}, "formation_energy_when_neutral_eV": {"caution": "Some of these results are doubtful; see the notes after them.", "from diamond-structure Si": {"HSE06": 2.43, "r²SCAN+rVV10": 2.38, "rev-vdW-DF2": 1.87}, "notes_on_the_results": {"caution": ["The defect overlaps its images, so this value depends on the cell's size. In r²SCAN+rVV10 it moves by +0.18 eV from Γ to the zone's boundary."]}}, "energy_released_as_the_free_neutral_atom_joins_the_sheet_eV": {"HSE06": 2.15, "r²SCAN+rVV10": 2.43, "rev-vdW-DF2": 2.75}, "charge_with_the_Fermi_level_at_mid_gap": {"HSE06": "+2 or +1", "screened hybrid": "+2 or +1", "r²SCAN+rVV10": "+2 or +1", "rev-vdW-DF2": "+1 or 0"}, "charges_stable_within_the_gap": {"HSE06": [2, 1, 0], "screened hybrid": [2, 1, 0]}, "charge_transition_levels": [{"transition": "(+2/+1)", "caution": "Some of these results are doubtful; see the notes after them.", "from_the_vacuum_eV": {"HSE06": -5.41, "screened hybrid": -5.46, "r²SCAN+rVV10": -5.52, "rev-vdW-DF2": -5.66, "r²SCAN+rVV10 with spin–orbit coupling": -5.51}, "above_the_valence_band_eV": {"HSE06": 0.72, "screened hybrid": 1.04, "r²SCAN+rVV10": 0.38, "rev-vdW-DF2": 0.03, "r²SCAN+rVV10 with spin–orbit coupling": 0.21}, "below_the_conduction_band_eV": {"HSE06": 0.64, "screened hybrid": 1.02, "r²SCAN+rVV10": 0.58, "rev-vdW-DF2": 0.54, "r²SCAN+rVV10 with spin–orbit coupling": 0.58}, "notes_on_the_results": {"caution": ["In rev-vdW-DF2 a carrier spreads over the cell, unlike in HSE06."]}}, {"transition": "(+1/0)", "caution": "Some of these results are doubtful; see the notes after them.", "from_the_vacuum_eV": {"HSE06": -5.22, "screened hybrid": -5.25, "r²SCAN+rVV10": -5.27, "rev-vdW-DF2": -5.36, "r²SCAN+rVV10 with spin–orbit coupling": -5.26}, "above_the_valence_band_eV": {"HSE06": 0.92, "screened hybrid": 1.24, "r²SCAN+rVV10": 0.63, "rev-vdW-DF2": 0.33, "r²SCAN+rVV10 with spin–orbit coupling": 0.46}, "below_the_conduction_band_eV": {"HSE06": 0.44, "screened hybrid": 0.81, "r²SCAN+rVV10": 0.32, "rev-vdW-DF2": 0.24, "r²SCAN+rVV10 with spin–orbit coupling": 0.33}, "notes_on_the_results": {"caution": ["In rev-vdW-DF2 a carrier spreads over the cell, unlike in HSE06."]}}, {"transition": "(0/-1)", "caution": "Some of these results are doubtful; see the notes after them.", "from_the_vacuum_eV": {"HSE06": -4.32, "screened hybrid": -4.31, "r²SCAN+rVV10": -4.37, "r²SCAN+rVV10 with spin–orbit coupling": -4.35}, "above_the_valence_band_eV": {"HSE06": 1.81, "screened hybrid": 2.18, "r²SCAN+rVV10": 1.53, "r²SCAN+rVV10 with spin–orbit coupling": 1.36}, "below_the_conduction_band_eV": {"HSE06": -0.45, "screened hybrid": -0.12, "r²SCAN+rVV10": -0.58, "r²SCAN+rVV10 with spin–orbit coupling": -0.58}, "notes_on_the_results": {"caution": ["The defect overlaps its images, so this value depends on the cell's size. In r²SCAN+rVV10 it moves by +0.12 eV from Γ to the zone's boundary. At the charge -1 the carrier is lower when spread over the cell in HSE06 and r²SCAN+rVV10, where a higher state that holds it is counted. In HSE06 the charge -1 is never the lowest (negative U)."]}}, {"transition": "(-1/-2)", "caution": "Some of these results are doubtful; see the notes after them.", "from_the_vacuum_eV": {"HSE06": -4.47, "screened hybrid": -4.52, "r²SCAN+rVV10": -4.54, "r²SCAN+rVV10 with spin–orbit coupling": -4.53}, "above_the_valence_band_eV": {"HSE06": 1.66, "screened hybrid": 1.98, "r²SCAN+rVV10": 1.36, "r²SCAN+rVV10 with spin–orbit coupling": 1.19}, "below_the_conduction_band_eV": {"HSE06": -0.3, "screened hybrid": 0.08, "r²SCAN+rVV10": -0.41, "r²SCAN+rVV10 with spin–orbit coupling": -0.41}, "notes_on_the_results": {"caution": ["At the charge -2, r²SCAN+rVV10 has another shape or spin than HSE06, and rev-vdW-DF2 starts from that. At the charge -1 the carrier is lower when spread over the cell in HSE06 and r²SCAN+rVV10, where a higher state that holds it is counted. At the charge -2 the carrier is lower when spread over the cell in r²SCAN+rVV10, where a higher state that holds it is counted. In HSE06 the charge -1 is never the lowest (negative U)."]}}, {"transition": "(0/-2)", "caution": "Some of these results are doubtful; see the notes after them.", "from_the_vacuum_eV": {"HSE06": -4.4, "screened hybrid": -4.41, "r²SCAN+rVV10": -4.45, "r²SCAN+rVV10 with spin–orbit coupling": -4.44}, "above_the_valence_band_eV": {"HSE06": 1.74, "screened hybrid": 2.08, "r²SCAN+rVV10": 1.44, "r²SCAN+rVV10 with spin–orbit coupling": 1.28}, "below_the_conduction_band_eV": {"HSE06": -0.38, "screened hybrid": -0.02, "r²SCAN+rVV10": -0.49, "r²SCAN+rVV10 with spin–orbit coupling": -0.49}, "notes_on_the_results": {"caution": ["At the charge -2, r²SCAN+rVV10 has another shape or spin than HSE06, and rev-vdW-DF2 starts from that. At the charge -2 the carrier is lower when spread over the cell in r²SCAN+rVV10, where a higher state that holds it is counted."]}}], "agreement_of_the_methods": "HSE06, r²SCAN+rVV10 and rev-vdW-DF2 agree on the sign of the formation energy from the elements, and span 0.56 eV, or 23% of the largest. HSE06, screened hybrid, r²SCAN+rVV10 and rev-vdW-DF2 agree on its charge at mid-gap, though a level lies close to there. From the vacuum, the 4 functionals' (+2/+1) levels span 0.25 eV, or 18% of HSE06's gap. From the vacuum, the 4 functionals' (+1/0) levels span 0.14 eV, or 10% of HSE06's gap. From the vacuum, the 3 functionals' (0/-1) levels span 0.06 eV, or 4% of HSE06's gap. From the vacuum, the 3 functionals' (-1/-2) levels span 0.07 eV, or 5% of HSE06's gap. From the vacuum, the 3 functionals' (0/-2) levels span 0.05 eV, or 4% of HSE06's gap.", "states": [{"charge": 2, "method": "HSE06", "net_spin_μB": 0, "structure": "One Si lies 1.31 Å beyond the sheet's outer plane of atoms, in line with a site of Hf along the normal, with 3 Se at 2.47 Å and 1 Hf at 3.17 Å. The sheet bends by 0.2 Å across the cell.", "Bader_charges_e": ["Si +1.06"], "one_electron_levels_in_the_gap_eV": {"HSE06": [], "r²SCAN+rVV10 with spin–orbit coupling": []}, "charge_correction_eV": 1.86, "nearest_atoms": ["Si 0.00 0.00 2.72", "Se 1.81 -1.04 1.40", "Se -1.81 -1.05 1.40", "Se 0.00 2.09 1.40", "Hf 0.00 0.00 -0.45"], "next_states_found": [{"higher_by_eV": {"HSE06": 0.14}, "net_spin_μB": 0, "structure": "One Si lies 1.24 Å beyond the sheet's outer plane of atoms, in line with a site of Se on the sheet's far side along the normal, with 3 Se at 2.45 Å."}]}, {"charge": 1, "method": "HSE06", "net_spin_μB": 1, "structure": "One Si lies 1.24 Å beyond the sheet's outer plane of atoms, in line with a site of Hf along the normal, with 3 Se at 2.49 Å and 1 Hf at 2.95 Å.", "largest_moments_μB": ["Hf 0.19", "Si 0.07"], "Bader_charges_e": ["Si +0.88"], "one_electron_levels_in_the_gap_eV": {"HSE06": ["0.91: up, filled, 51% on Hf, 43% on Se, 7% on Si", "1.28: down, empty, 57% on Hf, 40% on Se"], "r²SCAN+rVV10 with spin–orbit coupling": ["0.59: filled"]}, "charge_correction_eV": 0.49, "nearest_atoms": ["Si 0.00 0.00 2.74", "Se -1.89 -1.09 1.53", "Se 1.89 -1.09 1.53", "Se 0.00 2.18 1.53", "Hf 0.00 0.00 -0.21"], "next_states_found": [{"higher_by_eV": {"HSE06": 0.23}, "net_spin_μB": 1, "structure": "One Si lies 1.22 Å beyond the sheet's outer plane of atoms, in line with a site of Se on the sheet's far side along the normal, with 3 Se at 2.44 Å."}]}, {"charge": 0, "method": "HSE06", "net_spin_μB": 0, "structure": "One Si lies 1.19 Å beyond the sheet's outer plane of atoms, in line with a site of Hf along the normal, with 3 Se at 2.56 Å and 1 Hf at 2.72 Å.", "Bader_charges_e": ["Si +0.54"], "one_electron_levels_in_the_gap_eV": {"HSE06": ["0.73: filled, 46% on Hf, 40% on Se, 14% on Si"], "r²SCAN+rVV10 with spin–orbit coupling": ["0.46 (×2): filled"]}, "nearest_atoms": ["Si 0.00 0.00 2.77", "Se 1.98 -1.14 1.63", "Se -1.98 -1.14 1.63", "Se 0.00 2.29 1.63", "Hf 0.00 0.00 0.05"], "next_states_found": [{"higher_by_eV": {"HSE06": 0.19}, "net_spin_μB": 2, "structure": "One Si lies 1.23 Å beyond the sheet's outer plane of atoms, in line with a site of Hf along the normal, with 3 Se at 2.49 Å and 1 Hf at 2.94 Å."}, {"higher_by_eV": {"HSE06": 0.44}, "net_spin_μB": 0, "structure": "One Si lies 0.95 Å beyond the sheet's outer plane of atoms, in a hollow, with 3 Se at 2.50 (×2) and 2.53 Å and 1 Hf at 2.88 Å. The sheet bends by 0.2 Å across the cell."}]}, {"charge": -1, "method": "HSE06", "net_spin_μB": 1, "structure": "One Si lies 0.84 Å beyond the sheet's outer plane of atoms, in line with a site of Se on the sheet's far side along the normal, with 3 Se at 2.51 (×2) and 2.64 Å and 3 Hf at 2.84, 3.23 and 3.25 Å. The sheet bends by 0.2 Å across the cell.", "largest_moments_μB": ["Hf 0.19", "Si 0.10", "Hf 0.07", "Hf 0.06", "Hf 0.06", "Se 0.05"], "Bader_charges_e": ["Si +0.31"], "one_electron_levels_in_the_gap_eV": {"HSE06": ["0.41: up, filled, 43% on Se, 40% on Hf, 16% on Si", "0.93: up, filled, 54% on Hf, 37% on Se, 9% on Si", "0.51: down, filled, 44% on Se, 40% on Hf, 16% on Si"], "r²SCAN+rVV10 with spin–orbit coupling": ["0.29: filled", "0.34: filled", "0.61: filled"]}, "charge_correction_eV": 0.41, "nearest_atoms": ["Si 0.00 0.00 2.53", "Se -1.88 1.49 1.79", "Se 0.34 -2.37 1.78", "Se 2.19 1.28 1.81", "Hf -1.56 -0.89 0.33", "Hf 2.01 -0.94 0.18", "Hf 0.19 2.23 0.17", "Se 0.17 0.10 -1.42"], "next_states_found": [{"higher_by_eV": {"HSE06": 0.0}, "net_spin_μB": 1, "structure": "One Si lies 0.82 Å beyond the sheet's outer plane of atoms, in line with a site of Se on the sheet's far side along the normal, with 3 Se at 2.48 and 2.59 (×2) Å and 3 Hf at 2.94, 2.97 and 3.34 Å. The sheet bends by 0.2 Å across the cell."}]}, {"charge": -2, "method": "HSE06", "net_spin_μB": 0, "structure": "One Si lies 0.83 Å beyond the sheet's outer plane of atoms, bridging two atoms, with 2 Se at 2.39 and 2.74 Å and 2 Hf at 2.83 Å. The sheet bends by 0.3 Å across the cell.", "Bader_charges_e": ["Si +0.07"], "one_electron_levels_in_the_gap_eV": {"HSE06": ["0.36: filled, 38% on Hf, 38% on Se, 24% on Si", "0.89: filled, 51% on Hf, 34% on Se, 15% on Si"], "r²SCAN+rVV10 with spin–orbit coupling": ["0.20: filled", "0.26: filled", "0.63 (×2): filled"]}, "charge_correction_eV": 1.75, "nearest_atoms": ["Si 0.00 0.00 2.60", "Se -0.02 -2.27 1.86", "Se 1.94 1.79 1.88", "Se -1.99 1.79 1.88", "Hf 1.72 -0.64 0.47", "Hf -1.76 -0.64 0.48", "Hf -0.02 2.55 0.22", "Se -0.02 0.35 -1.27"], "next_states_found": [{"higher_by_eV": {"HSE06": 0.06}, "net_spin_μB": 2, "structure": "One Si lies 0.81 Å beyond the sheet's outer plane of atoms, in line with a site of Se on the sheet's far side along the normal, with 3 Se at 2.54 Å and 3 Hf at 3.04 (×2) and 3.06 Å. The sheet bends by 0.2 Å across the cell."}]}], "lowest_neutral_shapes_of_the_search": [{"method": "r²SCAN+rVV10, roughly, in the small cell", "above_the_lowest_eV": 0.0, "net_spin_μB": 0, "structure": "One Si lies 1.19 Å beyond the sheet's outer plane of atoms, in line with a site of Hf along the normal, with 3 Se at 2.52 and 2.58 (×2) Å and 1 Hf at 2.69 Å."}, {"method": "r²SCAN+rVV10, roughly, in the small cell", "above_the_lowest_eV": 0.5, "net_spin_μB": 0, "structure": "One Si lies 0.84 Å beyond the sheet's outer plane of atoms, in line with a site of Se on the sheet's far side along the normal, with 3 Se at 2.50, 2.52 and 2.56 Å and 3 Hf at 2.98, 3.06 and 3.35 Å."}, {"method": "r²SCAN+rVV10, roughly, in the small cell", "above_the_lowest_eV": 0.64, "net_spin_μB": 0, "structure": "One Si lies 1.21 Å beyond the sheet's outer plane of atoms, in line with a site of Se on the sheet's far side along the normal, with 3 Se at 2.44 Å."}, {"method": "r²SCAN+rVV10, roughly, in the small cell", "above_the_lowest_eV": 0.7, "net_spin_μB": 2, "structure": "One Si lies 1.01 Å beyond the sheet's outer plane of atoms, in line with a site of Se on the sheet's far side along the normal, with 3 Se at 2.42 and 2.52 (×2) Å and 2 Hf at 3.24 and 3.27 Å."}], "run_times": ["r²SCAN+rVV10 single point in our DFT code (36 atoms): 17 s on 4 vCPUs (AMD EPYC).", "r²SCAN+rVV10 rough relaxations of the search, up to eight in turn, in our DFT code, 17 runs (37 atoms): 108 to 1,313 s each on 4 vCPUs (AMD EPYC 9755).", "relaxations with a learned potential, and not DFT (37 atoms): 9 s on one shared H100.", "r²SCAN+rVV10 single point in our DFT code, 7 runs (108 to 109 atoms): 53 to 317 s each on 16 vCPUs (AMD EPYC, AMD EPYC 9755).", "r²SCAN+rVV10 relaxation in our DFT code, 16 runs (109 atoms): 206 to 907 s each on 16 vCPUs (AMD EPYC 9755, Intel Xeon 6975P-C).", "HSE06 single point in our DFT code (108 atoms): 14 s on one H200.", "HSE06 relaxation in our DFT code, 17 runs (109 atoms): 14 to 36 s each on one H100.", "HSE06 search for a lower electronic state in our DFT code, 7 runs (109 atoms): 48 to 69 s each on one H100.", "r²SCAN+rVV10 search for a lower electronic state in our DFT code, 6 runs (109 atoms): 701 to 1,429 s each on 16 vCPUs (AMD EPYC 9755).", "screened hybrid single point in our DFT code (108 atoms): 35 s on one H200.", "screened hybrid single point with a search for a lower electronic state in our DFT code, 5 runs (109 atoms): 70 to 159 s each on one H100.", "rev-vdW-DF2 single point in our DFT code (108 atoms): 38 s on 16 vCPUs (AMD EPYC).", "rev-vdW-DF2 relaxation with a search for a lower electronic state in our DFT code, 5 runs (109 atoms): 191 to 1,349 s each on 16 vCPUs (AMD EPYC 9755).", "r²SCAN+rVV10 spin–orbit single point in our DFT code (108 atoms): 21 s on one H100.", "r²SCAN+rVV10 spin–orbit single point with a search for a lower electronic state in our DFT code, 5 runs (109 atoms): 27 to 61 s each on one H100."]}